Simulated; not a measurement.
{"formula": "MgCdTe2", "space_group": "Pmn2_1", "property": "point defect", "of": {"defect": "Al on Mg's site"}, "method": {"name": "r²SCAN+rVV10 supercell at one k-point, searched from several starting structures in PBEsol, corrected for its size, and set against HSE06's band edges", "program": "VASP 6.6.1, with our DFT code for the band edges and the permittivity, and pydefect 0.10.1 for the correction"}, "notes": ["Charges from +1 to −1 were calculated, in a supercell of 48 atoms whose images lie 10.9 Å apart. There, at one mean-value k-point, away from Γ, VASP relaxed twelve defect structures with PBEsol, and then, with r²SCAN+rVV10, the best at each charge that the defect held. A relaxation stops, often at its first step in the second functional, once it is predicted to gain under 4 meV more in the first or 8 meV in the second, and that gain is counted. One that runs out of steps may have up to 50 meV left. The size correction (after Kumagai and Oba) uses a static permittivity of 8.4 to 8.8 by axis.", "The remaining notes are on the crystal's structure and ground state.", "The gap in r²SCAN+rVV10 is typically 20 to 30% too narrow, by our tests.", "With spin–orbit coupling a gap in r²SCAN+rVV10 is usually too narrow, so it needn't be nearer the real one than the gap without."], "caution": "Some of these results are doubtful; see the notes after them.", "structure": {"cell": {"a": 4.587, "b": 7.908, "c": 7.498}, "sites": [["Mg", "2a", 0, 0.0815, 0], ["Cd", "2a", 0, 0.4142, 0.4996], ["Te", "2a", 0, 0.0777, 0.372], ["Te", "2a", 0, 0.4134, 0.8768]], "relaxed_in": "r²SCAN+rVV10", "starting_structure": "a calculated one from the Alexandria database"}, "values": {"host_band_gap_eV": 2.35, "stable_charges": null, "transition_levels": [{"charges": "+1/0", "above_valence_band_eV": null, "below_conduction_band_eV": null}, {"charges": "0/-1", "above_valence_band_eV": null, "below_conduction_band_eV": null}], "formation_energy_with_fermi_level_at_valence_band_top_eV": {"+1": -1.07, "0": null, "-1": 3.52}, "formation_energy_with_fermi_level_in_mid_gap_eV": 0.11, "growth_for_these_energies": {"favours_the_defect": "most", "chemical_potentials_from_elements_at_0_K_eV": {"Al": 0.0, "Mg": -1.11}, "in_equilibrium_with": ["elemental Al", "solid CdTe from the Materials Project", "solid MgTe from the Materials Project", "solid CdAl₂Te₄ from the Materials Project"]}, "unpaired_electrons": {"+1": 0, "0": 1, "-1": 0}}, "ground_state": {"method": "r²SCAN+rVV10", "program": "our DFT code", "energy_above_hull_meV_per_atom": 3, "magnetic_order": "none"}, "notes_on_the_results": {"notes": ["Aligned by the mean electrostatic potential, HSE06's valence-band top lies 0.25 eV below r²SCAN+rVV10's, and its conduction-band bottom 0.11 eV above r²SCAN+rVV10's, whose gap is 2.00 eV with the supercell's settings. These values leave out spin–orbit coupling, which narrows the ground state's gap by 0.22 eV. Unless it is said below, a deep level stays put while those edges move, so its depth changes by that edge's shift.", "At a charge of +1, it has 4 Te at 2.65 Å, where Mg had 4 Te at 2.79 Å. At a charge of −1, it has 3 Te at 2.82 to 2.90 Å, 1 Mg at 3.08 Å and 1 Cd at 3.23 Å, where Mg had 4 Te at 2.79 Å (of which 1 Te is now 4.63 Å away), and lies 2.1 Å off the site. At a charge of 0 the defect has the localised electron. 31% of its orbital is on one Al, with 48% in all on four Te nearby. The Al's 4 bonds to Te, of 2.65 Å, lengthen by 0.13 Å.", "These energies put the crystal 3 meV per atom above its competing phases of other formulas, which is within the functional's error, so it is taken as level with them, which narrows the chemical potentials' range or fixes them.", "These further numbers aren't settled. The distortion that traps the electron costs 0.41 eV, so that its light would peak at 1.87 eV.", "At a charge of 0 the electron is loosely trapped. In our tests such ones came out up to 1.1 eV deeper than in HSE06, so that charge's energy and levels aren't settled.", "These numbers aren't settled, and are only for information. The charges that came out stable are +1, 0 and −1. With the Fermi level at the valence-band top, the formation energy came out at 1.22 eV at a charge of 0. A localised carrier's energy is from an orbital of the distorted cell without it, and moves with its band edge from r²SCAN to HSE06. Counted from the valence-band top, the runs put the level (+1/0) at 2.29 eV and the level (0/−1) at 2.30 eV.", "With the Fermi level less than 1.07 eV above the valence-band top its energy is below zero, so it would form until it had pushed the Fermi level back.", "At a charge of −1 it has moved so far that it is really an interstitial beside a vacancy. Only the nearest neighbours are listed, so longer bonds may be left out.", "Another form of this crystal is 1 meV per atom lower, so this one may be unstable to a distortion that this supercell can't hold."], "on_the_method": {"known_error": "Twenty donors' levels were 0.15 eV from measured ones on average, but the seven deeper than 0.1 eV were 0.4 off and the worst 1.4; formation energies were 0.5 eV off for Schottky and Frenkel pairs, nearly all in halides, and a like calculation of neutral oxygen vacancies was 0.8 eV off."}}, "run_times": {"this_property": ["Our DFT code, r²SCAN single point, 2 runs (8 atoms): 7 s (45 k-points) and 14 s (144 k-points) on 4 vCPUs (AMD EPYC).", "Our DFT code, r²SCAN single point with band energies, 2 runs (8 atoms, 45 k-points): 6 s (bands at 4 k-points) and 11 s (bands at 48 k-points) on 4 vCPUs (AMD EPYC).", "Our DFT code, HSE06 single point with band energies (8 atoms, 45 k-points, bands at 2 k-points): 65 s on 16 vCPUs (AMD EPYC).", "Our DFT code, r²SCAN single point with band energies (8 atoms, 72 k-points, bands at 4 k-points): 13 s on 4 vCPUs (AMD EPYC).", "Our DFT code, r²SCAN DFPT Γ-point phonons, permittivity and Born charges with their ground state (8 atoms, 54 k-points, further k-points of its own for the field's response): 58 s on 16 vCPUs (AMD EPYC).", "pydefect, finite-size charge corrections, 17 runs: 2 to 4 s each on 4 vCPUs (AMD EPYC), summing to 44 s.", "Its runs, timed or not, include those on the perfect crystal, and any on an element, but not those behind its hull of competing phases."]}}